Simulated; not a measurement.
{"formula": "Ca2InGaN2", "space_group": "P4mm", "property": "surface energy and work function", "of": {"face": "(1 1 0)", "termination": "Ca2InGaN2, with Ca2InGaN2 at 2.55 Å beneath it as cut"}, "method": {"name": "r²SCAN on a slab", "program": "dft", "known_error": "In our r²SCAN tests, work functions were 0.2 eV too low on average and up to 0.7 (37 faces of 16 crystals), and five elements' mean surface energies within 21% of measurement; compounds' are untested."}, "notes": ["The surface stress is rough: in our test on one face of a metal, it went from 0.8 to 1.9 N/m with the mesh and the thickness.", "The cut breaks 10.0 Ca–N (2.56 Å), 5.0 Ca–Ga (3.26 Å), 5.0 Ca–In (3.39 Å) and 5.0 In–Ga (2.90 Å) bonds per nm², for the two new faces together.", "The slab is bare and stoichiometric. A learned potential (PET-OMat) chose its cut and starting positions, from which r²SCAN relaxed it. A reconstruction may have been missed, and no other thickness was tried."], "structure": {"cell": {"a": 3.61, "c": 7.839}, "sites": [["Ca", "1a", 0, 0, 0], ["Ca", "1b", 0.5, 0.5, 0.2813], ["In", "1a", 0, 0, 0.5663], ["Ga", "1b", 0.5, 0.5, 0.7409], ["N", "1a", 0, 0, 0.3013], ["N", "1b", 0.5, 0.5, 0.9751]], "relaxed_in": "r²SCAN", "starting_structure": "a calculated one from the Open Quantum Materials Database", "slab": {"atoms": 30, "thickness_A": 12.8, "surface_cell": {"a": 5.11, "b": 7.84, "gamma": 90.0}}}, "values": {"surface_energy_J_per_m2": 0.57, "work_function_eV": 3.42, "tensile_surface_stress_averaged_over_directions_N_per_m": 1.7, "outer_atoms_move_out_from_slab_middle_A": {"Ca": -0.08, "Ga": 0.13, "N": -0.1, "In": 0.17}}, "ground_state": {"method": "r²SCAN", "program": "dft", "energy_above_hull_meV_per_atom": 70, "magnetic_order": "none"}, "run_times": {"this_property": ["The learned potential PET-OMat, first guess at the structure, which DFT may not use (6 atoms): 11 s on 4 vCPUs (AMD EPYC).", "The learned potential PET-OMat, screening and relaxations of candidate slabs, 3 runs (at most 112 atoms): from 40 s (1 face) to 3.7 min (14 faces) on 16 vCPUs (AMD EPYC), summing to 5.7 min.", "r²SCAN relaxation in a fixed cell, 5 runs (cell with vacuum): from 9 s (12 atoms, 100 k-points, 5 steps) to 72 s (48 atoms, 25 k-points, 4 steps) on 16 vCPUs, summing to 3.4 min.", "r²SCAN single point, 4 runs: from 29 s (12 atoms, 1,008 k-points) to 2.8 min (48 atoms, 56 k-points, cell with vacuum) on 16 vCPUs, summing to 4.7 min.", "r²SCAN single point, 4 runs: from 40 s (6 atoms, 2,025 k-points) to 1.9 min (6 atoms, 2,002 k-points) on 4 vCPUs (Intel Xeon), summing to 4.1 min.", "Together these used 4.0 vCPU-hours.", "These runs were for 5 cuts of its faces together."]}}